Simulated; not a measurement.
{"step": "[CH3][N]1[SiH]2[N]([CH3])[C]12[CH3]* → cyclo[C(CH3)N(CH3)SiHN(CH3)]*", "face": "Co(0001)", "about": "Part of a network of reactions for the thermal atomic layer deposition of Co on itself. The slab was cut from the crystal at rev-vdW-DF2's lattice (a = 2.478, c = 4.003 Å), and is 6.0 Å thick, with its lowest 50% of atoms held. It's a magnet in rev-vdW-DF2, with up to 1.7 μB on an atom, and the learned potentials that proposed its structures take no spin. In rev-vdW-DF2's tests of this slab with Cl, CO and an adatom, a finer k-mesh than the energies' moved an energy of adsorption by up to 0.02 eV (1.2%), a wider cell (where the site was the same) by 0.01 eV (0.7%), and more held layers by 0.02 eV (0.9%), where the percentages are of those energies' mean size. r²SCAN+rVV10 makes the clean slab a stronger magnet than rev-vdW-DF2 does (1.80 μB an atom against 1.67), and can stand apart on it: counted from CH₄ and H₂, it puts a C atom 0.67 eV higher, against at most 0.13 on the pure metals without spin.", "method": "Plane-wave PAW DFT in our DFT code. rev-vdW-DF2 made the structures and vibrations, from starts that learned potentials proposed, and r²SCAN+rVV10, optB88-vdW and RPBE are single points on those structures. optB88-vdW is close kin to rev-vdW-DF2, so their agreement shows little, and RPBE has no dispersion, so it binds large fragments too weakly. A star marks what is adsorbed. Each fragment is alone in its cell on a clean face, where a film that grows is crowded and rough. Energies are electronic, with no zero-point energy unless they say so. The slab is Co64, with its lowest 32 atoms held, in a cell of 0.85 nm² by 22.5 Å, with a dipole correction. Its k-mesh is 2×2 shifted for structures and 3×3 shifted for energies, which are extrapolated from a Gaussian smearing of 0.2 eV. Each energy had a search for lower electronic states. rev-vdW-DF2's also tested for a magnet, and the other methods have spin only where it found one. Wavenumbers are with the slab held still, so by the reduced mass the stretch of a bond to one of its atoms is too low, by up to about half where that atom is much the lighter. Reactants and products are each at their lowest found, and apart, from runs that aren't among those timed here. For a metal complex that any cycle doses, a whole silane, H2, O2, O3 and N2O, that is only among the forms in which it lands from the gas. Free molecules and solids were relaxed in rev-vdW-DF2 too, in cells and meshes of their own, and each method has one cutoff for them and the slab. Atoms count as bonded within 1.22 times the sum of their covalent radii plus 0.1 Å, and hollows of different stacking aren't told apart.", "search": "The learned potential PET-MAD began 18 scans and 40 guesses with the bonds half made, and refined the lowest, which it also tried at 24 other places. Another learned potential climbed from 32 copies of the lowest tops. DFT tried 2 of the lowest paths, and a lower one may exist. Moves between sites and conformers are taken to be faster than the step. One calculator jumped between all these structures, which is the likely cause of any warning on its trajectory's energy.", "known_errors": ["Against 15 barriers of small molecules on Ru, Rh, Ir and NiAl, derived from measurements (three are those of functionals that match molecular beams, one of them RPBE), the mean absolute error was 0.41 eV (46% of the mean size) in rev-vdW-DF2, 0.50 (55%) in r²SCAN+rVV10, 0.35 (39%) in optB88-vdW and 0.16 (18%) in RPBE. On average rev-vdW-DF2 put the 7 from the gas 0.56 eV (77%) too low, the 5 splittings on the surface 0.29 eV (31%) too low and the 3 recombinations 0.28 eV (22%) too high. In rev-vdW-DF2, 29 differences between them of over 0.2 eV (0.87 on average) were 58% off, and 86% had the right sign. So rev-vdW-DF2 missed our pass mark (0.2 eV and 25%, with differences under 50% off and 85% right in sign). RPBE met it. Trends between faces are barely tested. No measured case had a halogen, a precursor or a large ligand, or was on Mo or a silicide.", "A random 162 steps were searched again on PET-MAD alone, about three times as hard and from another seed. In rev-vdW-DF2 its top was over 0.1 eV lower (about 14% of a typical barrier) in 24, and that much higher in 11. Only 10 of the lower ones were converged saddles that lead to the products, and those were at most 0.5 eV lower.", "As a test of the program alone, VASP made r²SCAN+rVV10 single points on the same structures for 1099 steps of smaller fragments without spin. Its barriers differed from our DFT code's by a mean 0.004 eV (0.6% of their mean size), and by at most 0.03."], "outcome": "The top is a saddle that was converged on DFT's forces, with a negative curvature along its mode. DFT relaxations from its two sides gave the structures before and after it. Those could stop at 0.05 eV/Å, so either may be a shelf and no true minimum. The Si–C distance is already 2.45 Å in the minimum before this saddle, which is past what counts as a bond. ", "top_above_the_reactants_eV": {"r²SCAN+rVV10": 0.68, "optB88-vdW": 0.58, "RPBE": 1.56}, "top_above_the_free_molecule_eV": {"r²SCAN+rVV10": -3.03, "optB88-vdW": -2.76, "RPBE": -0.72, "signs": "agree"}, "reaction_energy_eV": {"rev-vdW-DF2": 0.26, "r²SCAN+rVV10": 0.47, "optB88-vdW": 0.25, "RPBE": 1.2, "range": "0.95 eV, 174% of their mean size (0.22 eV without RPBE)", "signs": "agree"}, "rates": {"about": "By transition-state theory, at kT/h over the highest in free energy of the top and the two sides, with no tunnelling, diffusion or count of equivalent paths. Where two fragments meet, a constant is per site, and is to be multiplied by both coverages. The adsorbate's atoms vibrate harmonically on a rigid slab, with imaginary modes and those under 50 cm⁻¹ raised to that, which understates the entropy of what is loosely bound.", "°C": [200, 300, 400], "forward": {"rev-vdW-DF2_zero_point_change_to_the_top_eV": 0.01, "rev-vdW-DF2_prefactor_over_the_top_at_300_°C_per_s": "3.7e+09", "log10_rate_constant_per_s": {"rev-vdW-DF2": [3.6, 4.6, 5.3], "r²SCAN+rVV10": [2.3, 3.5, 4.4], "optB88-vdW": [3.4, 4.4, 5.1], "RPBE": [-7.0, -4.2, -2.2], "range": [10.6, 8.8, 7.5], "range_without_RPBE": [1.3, 1.1, 0.9]}}, "backward": {"rev-vdW-DF2_zero_point_change_to_the_top_eV": -0.03, "rev-vdW-DF2_prefactor_over_the_top_at_300_°C_per_s": "5.4e+12", "log10_rate_constant_per_s": {"rev-vdW-DF2": [9.8, 10.4, 10.7], "r²SCAN+rVV10": [10.8, 11.1, 11.4], "optB88-vdW": [9.6, 10.2, 10.6], "RPBE": [9.2, 9.9, 10.3], "range": [1.6, 1.2, 1.1], "range_without_RPBE": [1.2, 0.9, 0.8]}}, "from_the_gas": {"about": "Of an ideal gas that is trapped at every collision, and then either leaves or takes this step, on 15 sites a nm².", "collisions_per_site_and_s_at_10_Pa": [7600.0, 6900.0, 6300.0], "log10_chance_per_collision": {"rev-vdW-DF2": [0.0, 0.0, 0.0], "r²SCAN+rVV10": [0.0, 0.0, 0.0], "optB88-vdW": [0.0, 0.0, 0.0], "RPBE": [-1.0, -2.2, -3.1], "range": [1.0, 2.2, 3.1], "range_without_RPBE": [0.0, 0.0, 0.0]}}}, "in_rev-vdW-DF2": {"apart": {"[CH3][N]1[SiH]2[N]([CH3])[C]12[CH3]*": "Si to 4 Co; H to 1 Co", "cyclo[C(CH3)N(CH3)SiHN(CH3)]*": "C to 1 Co; N to 1 Co (×2); Si to 3 Co"}, "along_the_path": {"before": {"eV_against_the_top_on_the_structures_mesh": -0.28, "parting_Si6–C13_Å": 2.45, "bonded": "N to 1 Co (×2); Si to 3 Co; C to 1 Co"}, "top": {"eV_against_the_top_on_the_structures_mesh": 0.0, "parting_Si6–C13_Å": 2.55, "bonded": "N to 1 Co (×2); Si to 3 Co; C to 1 Co"}, "after": {"eV_against_the_top_on_the_structures_mesh": -0.14, "parting_Si6–C13_Å": 2.75, "bonded": "N to 2 Co; Si to 3 Co; N to 1 Co; C to 1 Co"}}, "at_the_top": {"bonds_to_the_slab_Å": {"N5–Co(s)": [2.01], "Si6–Co(s)": [2.2, 2.3, 2.54], "N8–Co(s)": [2.06], "C13–Co(s)": [1.99]}, "own_bonds_Å": {"C1–N5": 1.48, "N5–Si6": 2.18, "Si6–H7": 1.51, "Si6–N8": 1.84, "N8–C9": 1.46, "N5–C13": 1.47, "N8–C13": 1.47, "C13–C14": 1.51}, "bader_charge_e": -0.17, "bader_charges_e": {"C1": 0.3, "N5": -1.13, "Si6": 1.68, "N8": -1.32, "C9": 0.32, "C13": 0.46, "C14": 0.02}, "work_function_eV": {"clean": 5.21, "with_it": 3.78}, "d_band_centre_of_the_bonded_atoms_when_clean_eV": -1.39, "moment_of_the_cell_μB": {"clean": 106.89, "with_it": 104.54}, "largest_move_of_a_slab_atom_Å": 0.12, "wavenumbers_cm-1": "164i 80 103 145 159 183 205 226 237 262 278 302 305 316 362 427 477 564 586 605 694 742 819 985 1008 1073 1078 1087 1099 1128 1152 1201 1344 1384 1394 1410 1412 1423 1430 1435 1440 2052 2891 2898 2903 2960 2967 2993 2995 3001 3025", "structure_Å": "C1 0.00 0.00 2.87; H2 0.70 -0.85 2.96; H3 -0.05 0.54 3.83; H4 -1.00 -0.40 2.63; N5 0.40 0.91 1.77; Si6 -0.72 2.78 1.82; H7 -1.29 2.61 3.20; N8 1.07 3.10 2.06; C9 1.67 4.05 3.00; H10 2.73 4.22 2.76; H11 1.58 3.70 4.04; H12 1.15 5.02 2.89; C13 1.60 1.73 1.96; C14 2.59 1.30 3.01; H15 2.90 0.26 2.82; H16 2.17 1.37 4.03; H17 3.49 1.92 2.96; Co(s) -0.43 1.39 0.01; Co(s) -1.64 3.67 0.02; Co(s) 0.92 3.64 0.09; Co(s) 2.17 1.52 0.06"}}, "notes": ["Past the top further bonds part, to give SiHN(C(CH3)(NCH3))(CH3)*, so the path doesn't end at the equation's products, and any backward rate follows only from detailed balance."], "doubts": ["Some of these results are doubtful; see the notes after them."], "notes_on_the_results": {"doubts": ["On PET-MAD the molecule broke as it landed in 99 of 112 tries, so it probably also has a faster way to split than this one."]}, "run_times": ["a search for a fragment's poses with the learned potential PET-MAD (81 atoms): 1,669 s on 16 vCPUs (AMD EPYC).", "a search for a step's saddles with the learned potential PET-MAD (81 atoms): 954 s on 16 vCPUs (AMD EPYC).", "rev-vdW-DF2 search for a saddle and its ends in our DFT code, with the learned potential PET-MAD choosing the steps, 3 runs (81 atoms): 294 to 1,168 s each on 16 vCPUs (AMD EPYC, Intel Xeon).", "rev-vdW-DF2 relaxation of a slab in our DFT code (64 atoms): 82 s on 16 vCPUs (Intel Xeon).", "rev-vdW-DF2 single point on a slab in our DFT code, with a search for lower electronic states, 3 runs (64 to 81 atoms): 138 to 335 s each on 16 vCPUs (AMD EPYC, Intel Xeon).", "r²SCAN+rVV10 single point on a slab in our DFT code, with a search for lower electronic states, 2 runs (64 to 81 atoms): 241 to 582 s each on 16 vCPUs (AMD EPYC, Intel Xeon).", "optB88-vdW single point on a slab in our DFT code, with a search for lower electronic states, 2 runs (64 to 81 atoms): 181 to 277 s each on 16 vCPUs (AMD EPYC, Intel Xeon).", "RPBE single point on a slab in our DFT code, with a search for lower electronic states, 2 runs (64 to 81 atoms): 124 to 470 s each on 16 vCPUs (AMD EPYC, Intel Xeon).", "searches for saddles and their ends with a learned potential, and not DFT (81 atoms): 22 s on one shared H100.", "rev-vdW-DF2 force constants of an adsorbate by finite differences in our DFT code, 3 runs (81 atoms): 666 to 1,420 s each on 16 vCPUs (AMD EPYC, Intel Xeon)."]}